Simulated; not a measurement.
{"series": "2.66 guests per nm² at the asymmetric 52.2° boundary (3 -4 0)/(2 -11 10) (Σ75) of W (bcc)", "what_changes": "the guest", "about": "These values are gathered from the members' own records, and the series may have further members that aren't given here. A pair of members is compared in the methods that have both. The methods disagree on it if two put it in opposite orders, each by more than any stated margin, and it's otherwise too close to tell if one is within that margin. Signs are counted likewise. A percentage is null where the mean size is within the margin. Agreement between methods doesn't show that they're right.", "quantities": [{"quantity": "the added specific resistance at 300 K, in fΩ m²", "methods_and_checks": ["Plane-wave DFT, of one flat boundary in a small repeat, which r²SCAN relaxed from learned potentials' proposals. Clean, it has about 1.6 fΩ m² in r²SCAN. A resistance is from the Landauer transmission, and leaves out the perfect crystals' ballistic one. We found no usable measurement of what a known amount of an impurity adds to a boundary's resistance. On elemental metals' clean boundaries this method missed its lab check, as in earlier studies, since real polycrystals resisted up to several times as much. These energies haven't been compared with measurements."], "members": [{"member": "C", "r²SCAN": 0.042, "PBEsol": 0.073, "LAK": -0.096}, {"member": "Cl", "note": "The host has changed its form, which the added resistance includes. With the guests taken out again, r²SCAN relaxes it to 2.82 eV a repeat above the clean form, where it has 1.61 fΩ m² against the clean form's 1.63. In PBEsol and LAK: a crystal's potential in the slab strays from its bulk's by over 0.15 eV somewhere, so the slab may be too short.", "r²SCAN": 0.052, "PBEsol": 0.074, "LAK": -0.021}, {"member": "F", "note": "The host has changed its form, which the added resistance includes. With the guests taken out again, r²SCAN relaxes it to 3.16 eV a repeat above the clean form, where it has 1.56 fΩ m² against the clean form's 1.63.", "r²SCAN": 0.07, "PBEsol": 0.09, "LAK": 0.02}, {"member": "H", "r²SCAN": 0.014, "PBEsol": 0.015, "LAK": -0.001}, {"member": "N", "r²SCAN": 0.11, "PBEsol": 0.12, "LAK": 0.03}, {"member": "O", "note": "The host has changed its form, which the added resistance includes. With the guests taken out again, r²SCAN relaxes it to 0.74 eV a repeat above the clean form, where it has 1.65 fΩ m² against the clean form's 1.63. Fewer than two of the independent searches ended on a form that r²SCAN puts within 0.03 J/m² of this one, so a lower one may well exist.", "r²SCAN": 0.1, "PBEsol": 0.1, "LAK": 0.09}, {"member": "S", "r²SCAN": 0.21, "PBEsol": 0.22, "LAK": 0.1}], "agreement": {"margin": 0.03, "all methods": {"on_each_member's_sign": {"agree": 2, "disagree": 1, "too_close_to_tell": 4}, "on_each_pair's_order": {"agree": 9, "disagree": 1, "too_close_to_tell": 11}}, "PBEsol against r²SCAN": {"on_each_member's_sign": {"agree": 6, "disagree": 0, "too_close_to_tell": 1}, "on_each_pair's_order": {"agree": 12, "disagree": 0, "too_close_to_tell": 9}, "mean_difference": 0.0134, "mean_absolute_difference_as_percent_of_the_mean_size": 15.7, "mean_absolute_difference_in_changes_between_members_as_percent_of_their_mean_size": 18.8}, "LAK against r²SCAN": {"on_each_member's_sign": {"agree": 2, "disagree": 1, "too_close_to_tell": 4}, "on_each_pair's_order": {"agree": 11, "disagree": 0, "too_close_to_tell": 10}, "mean_difference": -0.068, "mean_absolute_difference_as_percent_of_the_mean_size": 79.6, "mean_absolute_difference_in_changes_between_members_as_percent_of_their_mean_size": 78.2}}}, {"quantity": "the segregation energy from the bulk, in eV for each guest, which favours the boundary if negative", "methods_and_checks": ["Plane-wave DFT, of one flat boundary in a small repeat, which r²SCAN relaxed from learned potentials' proposals. Clean, it has about 1.6 fΩ m² in r²SCAN. A resistance is from the Landauer transmission, and leaves out the perfect crystals' ballistic one. We found no usable measurement of what a known amount of an impurity adds to a boundary's resistance. On elemental metals' clean boundaries this method missed its lab check, as in earlier studies, since real polycrystals resisted up to several times as much. These energies haven't been compared with measurements."], "members": [{"member": "C", "r²SCAN": -2.68, "PBEsol": -2.61, "RPBE": -2.42}, {"member": "Cl", "note": "The host has changed its form, which the added resistance includes. With the guests taken out again, r²SCAN relaxes it to 2.82 eV a repeat above the clean form, where it has 1.61 fΩ m² against the clean form's 1.63. In PBEsol and LAK: a crystal's potential in the slab strays from its bulk's by over 0.15 eV somewhere, so the slab may be too short.", "r²SCAN": -3.95, "PBEsol": -3.36, "RPBE": -3.5}, {"member": "F", "note": "The host has changed its form, which the added resistance includes. With the guests taken out again, r²SCAN relaxes it to 3.16 eV a repeat above the clean form, where it has 1.56 fΩ m² against the clean form's 1.63.", "r²SCAN": -4.4, "PBEsol": -4.1, "RPBE": -4.02}, {"member": "H", "r²SCAN": -1.13, "PBEsol": -1.14, "RPBE": -1.08}, {"member": "N", "r²SCAN": -2.84, "PBEsol": -2.72, "RPBE": -2.63}, {"member": "O", "note": "The host has changed its form, which the added resistance includes. With the guests taken out again, r²SCAN relaxes it to 0.74 eV a repeat above the clean form, where it has 1.65 fΩ m² against the clean form's 1.63. Fewer than two of the independent searches ended on a form that r²SCAN puts within 0.03 J/m² of this one, so a lower one may well exist.", "r²SCAN": -3.51, "PBEsol": -3.3, "RPBE": -3.23}, {"member": "S", "r²SCAN": -3.6, "PBEsol": -3.2, "RPBE": -3.1}], "agreement": {"margin": 0.1, "all methods": {"on_each_member's_sign": {"agree": 7, "disagree": 0}, "on_each_pair's_order": {"agree": 19, "disagree": 0, "too_close_to_tell": 2}}, "PBEsol against r²SCAN": {"on_each_member's_sign": {"agree": 7, "disagree": 0}, "on_each_pair's_order": {"agree": 19, "disagree": 0, "too_close_to_tell": 2}, "mean_difference": 0.24, "mean_absolute_difference_as_percent_of_the_mean_size": 7.7, "mean_absolute_difference_in_changes_between_members_as_percent_of_their_mean_size": 20.1}, "RPBE against r²SCAN": {"on_each_member's_sign": {"agree": 7, "disagree": 0}, "on_each_pair's_order": {"agree": 20, "disagree": 0, "too_close_to_tell": 1}, "mean_difference": 0.304, "mean_absolute_difference_as_percent_of_the_mean_size": 9.6, "mean_absolute_difference_in_changes_between_members_as_percent_of_their_mean_size": 14.9}}}]}